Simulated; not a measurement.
{"formula": "MgSnAsP", "space_group": "I2_12_12_1", "property": "point defect", "of": {"defect": "P vacancy"}, "method": {"name": "DD-RSH-CAM supercell at one k-point, with the atoms held where r²SCAN+rVV10 left them after a search in PBEsol, and corrected for its size", "program": "VASP 6.6.1, with our DFT code for the band gap and the permittivities, and pydefect 0.10.1 for the correction", "known_error": "Seven anion vacancies' levels were 0.2 eV from measured ones on average."}, "notes": ["Charges from +3 to −3 were calculated, in a supercell of 48 atoms whose images lie 11.1 Å apart. There, at one mean-value k-point, away from Γ, VASP relaxed 17 defect structures with PBEsol, and then, with r²SCAN+rVV10, the best at each charge that the defect held. A relaxation stops, often at its first step in the second functional, once it is predicted to gain under 4 meV more in the first or 8 meV in the second, and that gain is counted. One that runs out of steps may have up to 50 meV left. The size correction (after Kumagai and Oba) uses a static permittivity of 10.9 to 11.8 by axis.", "VASP then ran DD-RSH-CAM on four of the defect's structures and on the perfect cell, with the atoms held. Those are the states that were stable in r²SCAN or might become so, and the hybrid hasn't tested any other charge. The valence-band top is the perfect cell's highest level, moved by r²SCAN's step from its k-point to the true top, and the gap of 1.9 eV is DD-RSH-CAM's by our DFT code. These values leave out spin–orbit coupling, which narrows the ground state's gap by 0.04 eV. DD-RSH-CAM's share of exact exchange falls from 100% at short range to 11% at long range, which is the inverse of the crystal's electronic permittivity, and is half way between at 0.4 Å.", "The remaining notes are on the crystal's structure and ground state.", "The gap in r²SCAN+rVV10 is typically 20 to 30% too narrow, by our tests."], "caution": "Some of these results are doubtful; see the notes after them.", "values": {"host_band_gap_eV": 1.86, "stable_charges": [1, 0, -1], "transition_levels": [{"charges": "+1/0", "above_valence_band_eV": 0.85, "below_conduction_band_eV": 1.01}, {"charges": "0/-1", "above_valence_band_eV": 1.06, "below_conduction_band_eV": 0.8}]}, "structure": {"cell": {"a": 5.934, "b": 6.011, "c": 11.674}, "sites": [["Mg", "4c", 0, 0.25, 0.1169], ["Sn", "4c", 0, 0.25, 0.6235], ["As", "4a", 0.7562, 0, 0.25], ["P", "4b", 0.25, 0.9916, 0]], "relaxed_in": "r²SCAN+rVV10", "starting_structure": "a calculated one from the Open Quantum Materials Database"}, "ground_state": {"method": "r²SCAN+rVV10", "program": "our DFT code", "energy_above_hull_meV_per_atom": 3, "magnetic_order": "none"}, "notes_on_the_results": {"notes": ["As the Fermi level rises through the gap, the defect's charge goes from +1 to 0, then −1. (+1/0) lies 0.85 eV above the valence-band top and 1.01 eV below the conduction-band bottom. (0/−1) lies 1.06 eV above the valence-band top and 0.80 eV below the conduction-band bottom.", "Counting from the valence-band top, the study from r²SCAN+rVV10's energies, in HSE06's gap of 1.7 eV, has (+1/0) at 0.65 eV; (0/−1) at 0.88 eV. That puts (+1/0) 1.06 eV and (0/−1) 0.83 eV below HSE06's conduction-band bottom.", "At a charge of +1, its 2 nearest Sn (at first 2.53 Å away) move about 0.3 Å inwards, and its 2 nearest Mg (at first 2.54 Å away) move about 0.4 Å outwards. At a charge of 0, with one unpaired electron and 70% of the atoms' spin on two Sn and two As, its 2 nearest Sn (at first 2.53 Å away) move about 0.25 Å inwards, and its 2 nearest Mg (at first 2.54 Å away) move about 0.05 Å outwards. At a charge of −1, its 2 nearest Sn (at first 2.53 Å away) move about 0.3 Å inwards, and its 2 nearest Mg (at first 2.54 Å away) move about 0.2 Å inwards.", "The charge 0 is stable by only 0.11 eV, which is within this method's error, so it may not be stable at all."]}, "run_times": {"this_property": ["Our DFT code, r²SCAN DFPT permittivity and Born charges with their ground state (8 atoms, 135 k-points, 540-point k-mesh for the density and further k-points of its own for the field's response): 61 s on 16 vCPUs (AMD EPYC).", "Our DFT code, RPA@r²SCAN dielectric matrix at one q-point with its ground state (8 atoms, 4 k-points, 869 empty bands, 150 eV screening cutoff): 12 s on 16 vCPUs (AMD EPYC).", "Our DFT code, DD-RSH-CAM single point (8 atoms, 75 k-points): 62 s on 16 vCPUs (AMD EPYC).", "Our DFT code, DD-RSH-CAM's screened stand-in single point with band energies (8 atoms, 75 k-points, bands at 3 k-points): 96 s on 16 vCPUs (AMD EPYC).", "Our DFT code, r²SCAN single point, 2 runs (8 atoms): 4 s (48 k-points) and 14 s (200 k-points) on 4 vCPUs.", "Our DFT code, r²SCAN single point with band energies, 3 runs (8 atoms): from 5 s (5×5×5 k-mesh, bands at 4 k-points) to 22 s (48 k-points, bands at 76 k-points) on 4 vCPUs, summing to 41 s.", "Our DFT code, HSE06 single point with band energies (8 atoms, 75 k-points, bands at 3 k-points): 69 s on 16 vCPUs (AMD EPYC).", "Our DFT code, r²SCAN DFPT Γ-point phonons, permittivity and Born charges with their ground state (8 atoms, 135 k-points, 540-point k-mesh for the density and further k-points of its own for the field's response): 82 s on 16 vCPUs (AMD EPYC).", "pydefect, finite-size charge corrections, 21 runs: 2 to 3 s each on 4 vCPUs (AMD EPYC), summing to 43 s.", "Its runs, timed or not, include those on the perfect crystal, and the semilocal search for the defect's structures."]}}